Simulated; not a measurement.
{"formula": "Mg2ZrPd8", "space_group": "C2/m", "property": "plasma frequency and Fermi velocity", "method": {"name": "r²SCAN", "program": "The DFT code and BoltzTraP2 26.3.1", "known_error": "In our tests on 28 metals, its plasma frequencies missed the measured ones by 13% in the median and were mostly too high, most of all in the magnets Fe and FeSn, at 1.7 and 2.6 times the measured."}, "notes": ["BoltzTraP2 interpolated the bands from 7352 irreducible k-points. The sums over the Fermi surface are at 300 K, without spin–orbit coupling. The plasma frequency is Drude's, unscreened. All electrons are taken to have one mean free path λ, which isn't calculated. Correlations that make electrons heavier are left out."], "values": {"plasma_frequency_eV": 3.35, "rms_fermi_velocity_1e5_m_per_s": 3.41, "resistivity_times_mean_free_path_1e-16_ohm_m2": 18.7, "lowest_plasma_frequency_eV": 2.8, "highest_plasma_frequency_eV": 3.75, "resistivity_times_mean_free_path_along_best_axis_1e-16_ohm_m2": 16.9, "resistivity_times_mean_free_path_along_worst_axis_1e-16_ohm_m2": 21.5}, "structure": {"cell": {"a": 14.213, "b": 4.033, "c": 6.276, "beta": 106.54}, "sites": [["Mg", "4i", 0.2776, 0, 0.3475], ["Zr", "2a", 0, 0, 0], ["Pd", "4i", 0.0943, 0, 0.4572], ["Pd", "4i", 0.1804, 0, 0.9156], ["Pd", "4i", 0.3606, 0, 0.8148], ["Pd", "4i", 0.458, 0, 0.275]], "relaxed_in": "r²SCAN", "starting_structure": "a calculated one from the Alexandria database"}, "ground_state": {"method": "r²SCAN", "program": "dft", "energy_above_hull_meV_per_atom": 59, "magnetic_order": "none"}, "notes_on_the_results": {"notes": ["The plasma frequency is 3.75 eV normal to the bc plane, 3.42 along c and 2.80 along b, with a root mean square of 3.35. On their own k-mesh, these sums have 0.58 states per eV and atom at the Fermi level.", "The resistivity times λ is 16.9 × 10⁻¹⁶ Ω m² at 8° from a, 18.3 at 8° from the normal to the ab plane and 21.5 along b, with a harmonic mean of 18.7."]}, "run_times": {"this_property": ["r²SCAN single point with band energies, 20 runs (11 atoms, 315 k-points): from 9 s (bands at 128 k-points) to 70 s (bands at 882 k-points) on 16 vCPUs, summing to 9.6 min.", "BoltzTraP2, band interpolation and Boltzmann transport, 4 runs (11 atoms): from 4 s (5 bands, 128 irreducible k-points) to 32 s (6 bands, 2,646 irreducible k-points) on 4 vCPUs (Intel Xeon), summing to 49 s.", "BoltzTraP2, band interpolation and Boltzmann transport (11 atoms, 6 bands, 7,352 irreducible k-points): 2.2 min on 32 vCPUs (Intel Xeon).", "Together these used 3.8 vCPU-hours."]}}